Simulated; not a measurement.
{"formula": "RbPdCr2O8", "space_group": "P-3", "property": "electric field gradients and quadrupole couplings", "method": {"name": "r²SCAN", "program": "dft", "known_error": "In our tests on 74 crystals, none a known magnet or with a U, 83 quadrupole couplings lay typically 10% from the measured ones, but small ones can be far off, and in four salts with nearly degenerate d orbitals Fe's Mössbauer splittings were mostly 1.6 to 3 times too large."}, "notes": ["The gradients are for atoms at rest. Vzz is the tensor's principal value of largest size. A coupling is the size of eQVzz/h, for the isotope's tabulated quadrupole moment Q (Stone, IAEA, INDC(NDS)-0833, 2021). A site's number counts its element's sites in the structure's order.", "The remaining notes are on the crystal's structure and ground state.", "r²SCAN can choose the wrong magnetic order, or give one to a crystal that really has none."], "caution": "The crystal's structure or ground state is in some doubt; see the notes after the results.", "values": {"sites": {"Rb": {"Vzz_1e21_V_per_m2": 2.1, "asymmetry": 0.2, "Vzz_axis": "along c", "isotope": "87Rb", "quadrupole_coupling_size_MHz": 6.78, "highest_NQR_line_MHz": 3.41}, "Pd": {"Vzz_1e21_V_per_m2": null}, "Cr": {"Vzz_1e21_V_per_m2": 0.94, "asymmetry": 0.26, "isotope": "53Cr", "quadrupole_coupling_size_MHz": 3.4, "highest_NQR_line_MHz": 1.72}, "O1": {"Vzz_1e21_V_per_m2": 3.24, "asymmetry": 0.28, "isotope": "17O", "quadrupole_coupling_size_MHz": 2.01, "highest_NQR_line_MHz": 0.593}, "O2": {"Vzz_1e21_V_per_m2": 8.79, "asymmetry": 0.48, "isotope": "17O", "quadrupole_coupling_size_MHz": 5.44, "highest_NQR_line_MHz": 1.57}}}, "structure": {"cell": {"a": 5.108, "c": 8.039}, "sites": [["Rb", "1a", 0, 0, 0], ["Pd", "1b", 0, 0, 0.5], ["Cr", "2d", "1/3", "2/3", 0.2838], ["O", "2d", "1/3", "2/3", 0.0845], ["O", "6g", 0.0448, 0.3385, 0.3465]], "relaxed_in": "r²SCAN", "starting_structure": "a calculated one from the Alexandria database"}, "ground_state": {"method": "r²SCAN", "program": "dft", "energy_above_hull_meV_per_atom": 20, "magnetic_order": "antiferromagnetic"}, "notes_on_the_results": {"notes": ["In 10²¹ V/m², Vzz comes out as −8.76 (asymmetry 0.12) at Pd. That isn't given as a value, since it's what is left of large parts that cancel, on which our codes have disagreed.", "The gradients are those of the magnetic state, whose order, uneven filling of the orbitals or slight distortion can give a site a gradient or an asymmetry that the structure's symmetry forbids. Where it makes a site's atoms differ, the largest is given. Vzz runs from +5.65 to +8.79 at O2. An NQR line leaves out the hyperfine field of that order, which would split it.", "The remaining notes are on the crystal's structure and ground state.", "A distortion to a lower symmetry strains the crystal by up to 2.0% and shifts atoms by up to 0.08 Å, which is averaged out in the structure that is given.", "Without a U, the gap in r²SCAN of a compound with moments on an open d shell can be several times too narrow."]}, "run_times": {"this_property": ["r²SCAN single point with electric field gradients (24 atoms, 120 k-points, spin-polarised): 35 s on 16 vCPUs (Intel Xeon)."]}}